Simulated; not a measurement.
{"material": "Cu(111) on SrF₂(110) (fluorite structure)", "family": "metal films on oxides and halides", "design": {"metal": "Cu(111)", "substrate": "SrF2(110)"}, "interface": "Cu(111) on SrF₂(110) (fluorite structure)", "metal_structure": "fcc", "model": "A clean film on a clean face, at 0 K. It is strained to a common cell with at least six of its atoms to a layer, and never to a smaller one or a multiple of that, even where the two lattices match, so it usually meets the face at many different sites. The work of adhesion is the work to part them, or twice the metal's surface energy if that is less. The contact angle follows from it by the Young–Dupré equation.", "method": "r²SCAN+rVV10 with PAW at 450 eV, in the DFT code. The learned potential PET-MAD searched for the face's reconstruction and the film's placing, and DFT relaxed the lowest that it found, with the ceramic's lower half held and the film's outer layers rigid. There is no dipole correction. Each material's crystal and surface energy, and an insulator's band edges, were calculated once beforehand, and aren't among this design's timed runs.", "check_against_measurements": {"summary": "The work of adhesion was compared with published wetting, mostly read at second hand (Harding 1970, Ogino 1973, Li 1992, Gladkikh 2015, and others). Nearly all is of liquid drops, whose works were divided by 0.78, the median ratio of the liquids' measured tensions to the calculated surface energies. On 46 pairs, changes were 0.73 J/m² off, against 0.84 for predicting none, but changes of substrate alone were no better than predicting none, and Fe, Co and Ni on silica came out about 1 J/m² too low. So the least change is supported only for a change of metal. A single contact angle, fitted to all pairs, does better, at 0.60. Pairs that reacted in the laboratory were left out, though some are allowed here, such as Ti on MgO. The angle was not scored, and the height and the barrier are unchecked. Three pairs that were found later, on Y₂O₃ and BaTiO₃, were missed by 0.4 to 0.6 J/m², and leave those figures nearly as they are. Only 16 of the listed crystals were compared, so the rest are unchecked, as are films of Sb, Bi and compounds.", "properties": {"work of adhesion": {"bar": "missed, with an error in a change of 0.73 J/m² where at most 0.45 was allowed, and 73% of signs right where 80% were needed", "least_change_taken_as_resolved": "0.8 J/m²"}}, "failed": {"a work of adhesion's change between two substrates": "an error in a change of 0.68 J/m², against a bar of 0.45 and 0.60 for predicting no change"}}, "work_of_adhesion_J_per_m2": 0.43, "work_to_part_J_per_m2": 0.43, "work_to_part_before_sides_relax_J_per_m2": 0.58, "work_to_part_by_PET_MAD_J_per_m2": 0.25, "contact_angle_degrees": 140, "metal_surface_energy_J_per_m2": 1.85, "ceramic_surface_energy_mean_of_both_faces_J_per_m2": 0.75, "first_layer_above_highest_ceramic_atom_angstrom": 2.5, "first_layer_to_nearest_ceramic_atom": {"Cu–F": {"least_angstrom": 2.14, "mean_angstrom": 3.22}, "Cu–Sr": {"least_angstrom": 3.17, "mean_angstrom": 3.6}}, "in_the_top_angstrom_of_a_cell_of_the_bare_face": "2 F and 1 Sr", "area_angstrom2": 93.9, "film_principal_strains": [0.0173, -0.0655], "angle_as_laid_between_film_shortest_in_plane_bond_and_face_shortest_repeat_degrees": 7.3, "k_mesh": [4, 2, 1], "electron_barrier_with_HSE06_edges_eV": 4.34, "ceramic_HSE06_gap_on_its_mesh_eV": 9.11, "barrier_range_over_the_middle_atoms_eV": 0.56, "barrier_definition": "The bulk's HSE06 conduction edge, lined up on the electrostatic potential at the slab's middle atoms, less the slab's r²SCAN+rVV10 Fermi level. The range is the span of those atoms' line-ups. That span is between single sites of a thin, relaxed slab, and isn't the mean's error. In 173 test designs the innermost atoms alone moved the mean by at most about 0.25 eV.", "bulk_HSE06_and_r2SCAN_edges_seconds_on_16_CPUs": 8, "structure_relaxed_by_PET_MAD": {"cell_angstrom": [[4.075, 5.763, 0.0], [-12.226, 5.763, 0.0], [0.0, 0.0, 28.307]], "elements": ["F", "F", "F", "F", "Sr", "Sr", "Sr", "Sr", "F", "F", "F", "F", "F", "F", "F", "F", "Sr", "Sr", "Sr", "Sr", "F", "F", "F", "F", "F", "F", "F", "F", "Sr", "Sr", "Sr", "Sr", "F", "F", "F", "F", "F", "F", "F", "F", "Sr", "Sr", "Sr", "Sr", "F", "F", "F", "F", "F", "F", "F", "F", "Sr", "Sr", "Sr", "Sr", "F", "F", "F", "F", "Cu", "Cu", "Cu", "Cu", "Cu", "Cu", "Cu", "Cu", "Cu", "Cu", "Cu", "Cu", "Cu", "Cu", "Cu", "Cu", "Cu", "Cu", "Cu", "Cu", "Cu", "Cu", "Cu", "Cu", "Cu", "Cu", "Cu", "Cu", "Cu", "Cu", "Cu", "Cu", "Cu", "Cu", "Cu", "Cu", "Cu", "Cu", "Cu", "Cu", "Cu", "Cu", "Cu", "Cu", "Cu", "Cu", "Cu", "Cu", "Cu", "Cu", "Cu", "Cu", "Cu", "Cu", "Cu", "Cu", "Cu", "Cu", "Cu", "Cu", "Cu", "Cu", "Cu", "Cu", "Cu", "Cu", "Cu", "Cu", "Cu", "Cu", "Cu", "Cu"], "positions_angstrom": [[-6.113, 10.173, 5.5], [-6.113, 4.409, 5.5], [2.038, 4.409, 5.5], [-2.037, 4.409, 5.5], [-8.151, 5.767, 5.627], [-4.076, 5.767, 5.627], [-0.001, 0.003, 5.627], [-0.001, 5.767, 5.627], [-6.112, 7.124, 5.502], [-2.037, 7.124, 5.502], [-10.187, 7.124, 5.502], [-2.037, 1.361, 5.502], [-8.151, 7.207, 7.546], [-4.076, 7.207, 7.546], [-0.001, 1.444, 7.546], [-0.001, 7.207, 7.546], [-6.116, 8.648, 7.472], [-6.116, 2.885, 7.472], [2.035, 2.885, 7.472], [-2.04, 2.885, 7.472], [-8.151, 10.085, 7.543], [-8.151, 4.322, 7.543], [-0.001, 4.322, 7.543], [-4.076, 4.322, 7.543], [-6.113, 10.086, 9.581], [-6.113, 4.322, 9.581], [2.038, 4.322, 9.581], [-2.038, 4.322, 9.581], [-8.151, 5.763, 9.581], [-4.075, 5.763, 9.581], [0.0, 0.0, 9.581], [0.0, 5.763, 9.581], [-6.113, 7.204, 9.581], [-2.038, 7.204, 9.581], [-10.188, 7.204, 9.581], [-2.038, 1.441, 9.581], [-8.217, 7.212, 11.674], [-4.096, 7.204, 11.606], [0.052, 1.434, 11.661], [0.028, 7.211, 11.605], [-6.117, 8.652, 11.672], [-6.116, 2.877, 11.659], [2.023, 2.912, 11.671], [-2.022, 2.854, 11.663], [-8.171, 10.084, 11.612], [-8.146, 4.323, 11.607], [-0.054, 4.334, 11.666], [-4.003, 4.312, 11.668], [-6.107, 10.21, 13.598], [-6.121, 4.377, 13.623], [2.021, 4.38, 13.632], [-1.985, 4.346, 14.104], [-8.123, 5.738, 13.576], [-4.11, 5.784, 13.57], [4.047, 5.726, 13.591], [0.031, 5.819, 13.585], [-6.107, 7.159, 13.667], [-2.048, 7.076, 13.56], [-10.249, 7.22, 14.074], [-2.014, 1.403, 13.644], [-10.212, 11.623, 16.629], [-8.844, 13.54, 16.567], [-11.345, 13.86, 16.61], [-13.818, 14.181, 16.581], [-16.326, 14.511, 16.583], [-7.5, 15.468, 16.555], [-10.014, 15.796, 16.169], [-12.484, 16.118, 16.644], [-14.961, 16.422, 16.614], [-17.449, 16.738, 16.636], [-7.71, 11.325, 16.714], [-8.632, 17.682, 16.712], [-11.129, 18.044, 16.627], [-13.625, 18.364, 16.564], [-16.1, 18.676, 16.634], [-6.344, 13.214, 16.135], [-14.758, 20.614, 16.549], [-5.008, 15.154, 16.592], [-9.09, 10.825, 18.708], [-7.74, 12.781, 18.664], [-10.216, 13.075, 18.679], [-12.713, 13.4, 18.691], [-15.201, 13.721, 18.67], [-6.381, 14.663, 18.605], [-8.907, 15.031, 18.545], [-11.335, 15.314, 18.64], [-13.84, 15.631, 18.688], [-16.332, 15.958, 18.688], [-18.812, 16.266, 18.71], [-7.49, 16.898, 18.715], [-10.01, 17.229, 18.677], [-12.499, 17.568, 18.677], [-14.983, 17.878, 18.687], [-17.518, 18.228, 18.609], [-13.624, 19.802, 18.647], [-16.109, 20.121, 18.667], [-7.963, 10.036, 20.751], [-6.604, 11.957, 20.751], [-9.095, 12.277, 20.751], [-11.585, 12.597, 20.751], [-14.076, 12.917, 20.751], [-5.246, 13.878, 20.751], [-7.736, 14.198, 20.751], [-10.227, 14.518, 20.751], [-12.717, 14.838, 20.751], [-15.208, 15.159, 20.751], [-17.698, 15.479, 20.751], [-6.378, 16.119, 20.751], [-8.868, 16.44, 20.751], [-11.359, 16.76, 20.751], [-13.849, 17.08, 20.751], [-16.34, 17.4, 20.751], [-12.491, 19.001, 20.751], [-14.981, 19.321, 20.751], [-10.378, 11.743, 22.807], [-9.019, 13.664, 22.807], [-11.51, 13.985, 22.807], [-14.0, 14.305, 22.807], [-16.491, 14.625, 22.807], [-7.661, 15.586, 22.807], [-10.151, 15.906, 22.807], [-12.642, 16.226, 22.807], [-15.132, 16.546, 22.807], [-17.623, 16.866, 22.807], [-7.887, 11.423, 22.807], [-8.793, 17.827, 22.807], [-11.283, 18.147, 22.807], [-13.774, 18.467, 22.807], [-16.264, 18.788, 22.807], [-6.529, 13.344, 22.807], [-14.906, 20.709, 22.807], [-5.17, 15.265, 22.807]]}, "structure_relaxed_by_DFT": {"cell_angstrom": [[4.075, 5.763, 0.0], [-12.226, 5.763, 0.0], [0.0, 0.0, 28.307]], "elements": ["F", "F", "F", "F", "Sr", "Sr", "Sr", "Sr", "F", "F", "F", "F", "F", "F", "F", "F", "Sr", "Sr", "Sr", "Sr", "F", "F", "F", "F", "F", "F", "F", "F", "Sr", "Sr", "Sr", "Sr", "F", "F", "F", "F", "F", "F", "F", "F", "Sr", "Sr", "Sr", "Sr", "F", "F", "F", "F", "F", "F", "F", "F", "Sr", "Sr", "Sr", "Sr", "F", "F", "F", "F", "Cu", "Cu", "Cu", "Cu", "Cu", "Cu", "Cu", "Cu", "Cu", "Cu", "Cu", "Cu", "Cu", "Cu", "Cu", "Cu", "Cu", "Cu", "Cu", "Cu", "Cu", "Cu", "Cu", "Cu", "Cu", "Cu", "Cu", "Cu", "Cu", "Cu", "Cu", "Cu", "Cu", "Cu", "Cu", "Cu", "Cu", "Cu", "Cu", "Cu", "Cu", "Cu", "Cu", "Cu", "Cu", "Cu", "Cu", "Cu", "Cu", "Cu", "Cu", "Cu", "Cu", "Cu", "Cu", "Cu", "Cu", "Cu", "Cu", "Cu", "Cu", "Cu", "Cu", "Cu", "Cu", "Cu", "Cu", "Cu", "Cu", "Cu", "Cu", "Cu"], "positions_angstrom": [[-6.113, 10.173, 5.5], [-6.113, 4.409, 5.5], [2.038, 4.409, 5.5], [-2.037, 4.409, 5.5], [-8.151, 5.767, 5.627], [-4.076, 5.767, 5.627], [-0.001, 0.003, 5.627], [-0.001, 5.767, 5.627], [-6.112, 7.124, 5.502], [-2.037, 7.124, 5.502], [-10.187, 7.124, 5.502], [-2.037, 1.361, 5.502], [-8.151, 7.207, 7.546], [-4.076, 7.207, 7.546], [-0.001, 1.444, 7.546], [-0.001, 7.207, 7.546], [-6.116, 8.648, 7.472], [-6.116, 2.885, 7.472], [2.035, 2.885, 7.472], [-2.04, 2.885, 7.472], [-8.151, 10.085, 7.543], [-8.151, 4.322, 7.543], [-0.001, 4.322, 7.543], [-4.076, 4.322, 7.543], [-6.113, 10.086, 9.581], [-6.113, 4.322, 9.581], [2.038, 4.322, 9.581], [-2.038, 4.322, 9.581], [-8.151, 5.763, 9.581], [-4.075, 5.763, 9.581], [0.0, 0.0, 9.581], [0.0, 5.763, 9.581], [-6.113, 7.204, 9.581], [-2.038, 7.204, 9.581], [-10.188, 7.204, 9.581], [-2.038, 1.441, 9.581], [-8.219, 7.21, 11.641], [-4.091, 7.213, 11.585], [0.045, 1.44, 11.636], [0.025, 7.219, 11.586], [-6.12, 8.653, 11.653], [-6.111, 2.881, 11.652], [2.023, 2.902, 11.676], [-2.026, 2.868, 11.671], [-8.178, 10.081, 11.589], [-8.141, 4.322, 11.587], [-0.052, 4.334, 11.642], [-4.007, 4.323, 11.645], [-6.115, 10.228, 13.527], [-6.115, 4.388, 13.596], [2.02, 4.391, 13.601], [-1.998, 4.345, 14.049], [-8.129, 5.749, 13.551], [-4.106, 5.793, 13.551], [4.046, 5.735, 13.564], [0.024, 5.812, 13.563], [-6.118, 7.158, 13.603], [-2.042, 7.079, 13.527], [-10.24, 7.225, 14.02], [-2.024, 1.397, 13.608], [-10.205, 11.614, 16.615], [-8.845, 13.536, 16.554], [-11.346, 13.851, 16.585], [-13.827, 14.17, 16.55], [-16.324, 14.505, 16.572], [-7.497, 15.464, 16.548], [-10.006, 15.784, 16.177], [-12.485, 16.106, 16.626], [-14.965, 16.422, 16.589], [-17.446, 16.739, 16.62], [-7.705, 11.315, 16.688], [-8.629, 17.679, 16.685], [-11.127, 18.026, 16.616], [-13.61, 18.348, 16.576], [-16.092, 18.671, 16.616], [-6.345, 13.214, 16.148], [-14.744, 20.6, 16.545], [-4.997, 15.147, 16.576], [-9.079, 10.824, 18.691], [-7.723, 12.773, 18.644], [-10.209, 13.072, 18.663], [-12.706, 13.396, 18.672], [-15.193, 13.714, 18.656], [-6.369, 14.664, 18.602], [-8.884, 15.016, 18.572], [-11.327, 15.309, 18.624], [-13.836, 15.627, 18.665], [-16.322, 15.952, 18.671], [-18.804, 16.266, 18.689], [-7.482, 16.9, 18.691], [-9.996, 17.223, 18.66], [-12.485, 17.555, 18.675], [-14.973, 17.874, 18.67], [-17.497, 18.22, 18.614], [-13.613, 19.796, 18.647], [-16.099, 20.118, 18.657], [-7.968, 10.036, 20.731], [-6.61, 11.957, 20.731], [-9.1, 12.278, 20.731], [-11.591, 12.598, 20.731], [-14.081, 12.918, 20.731], [-5.251, 13.878, 20.731], [-7.742, 14.199, 20.731], [-10.232, 14.519, 20.731], [-12.723, 14.839, 20.731], [-15.213, 15.159, 20.731], [-17.704, 15.479, 20.731], [-6.383, 16.12, 20.731], [-8.874, 16.44, 20.731], [-11.364, 16.76, 20.731], [-13.855, 17.08, 20.731], [-16.345, 17.4, 20.731], [-12.496, 19.001, 20.731], [-14.987, 19.322, 20.731], [-10.383, 11.744, 22.787], [-9.025, 13.665, 22.787], [-11.515, 13.985, 22.787], [-14.006, 14.305, 22.787], [-16.496, 14.626, 22.787], [-7.666, 15.586, 22.787], [-10.157, 15.906, 22.787], [-12.647, 16.227, 22.787], [-15.138, 16.547, 22.787], [-17.628, 16.867, 22.787], [-7.893, 11.424, 22.787], [-8.798, 17.827, 22.787], [-11.289, 18.148, 22.787], [-13.779, 18.468, 22.787], [-16.27, 18.788, 22.787], [-6.534, 13.345, 22.787], [-14.911, 20.709, 22.787], [-5.176, 15.266, 22.787]]}, "notes_on_the_results": {"warnings": ["The ceramic's highest atom, from which the height is taken, is one F that stands 0.40 Å higher than the top of the bare face. It needn't have risen alone."]}, "run_times": ["search of a film's placings with PET-MAD (132 atoms): 109 s on 16 vCPUs (AMD EPYC).", "r²SCAN+rVV10 relaxation of a slab, 5 runs (60 to 132 atoms): 29 to 1,194 s each on 16 vCPUs (AMD EPYC, Intel Xeon).", "r²SCAN+rVV10 levels of a slab (132 atoms): 152 s on 16 vCPUs (Intel Xeon)."]}